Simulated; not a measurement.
{"material": "amorphous Al₂O₃ on monolayer MoSe₂", "family": "amorphous insulators on monolayer channels", "design": {"channel": "MoSe2", "host": "Al", "guest": null, "share": 0.5, "nitrogen": 0}, "what": "one periodic stack of amorphous Al₂O₃ and monolayer MoSe₂, with two interfaces", "formula": "Al58Mo12H8O91Se24", "method": "A stack is periodic, with one perfect trigonal prismatic sheet of 12 formula units between the two faces of a film of the insulator. The film was melted and quenched alone by the learned potential PET-MAD, with every mass set to 25 u, and four hydrogens on each face, which extra anions balance (two H₂O in an oxide). Restraints kept it within 21 Å, the anions apart, and each hydrogen on an anion near its face. That potential, with D3's dispersion, laid the sheet on the film and set the stack's height. Then r²SCAN+rVV10 relaxed its atoms for up to about eight steps at Γ, and r²SCAN at one other k-point lined up the sheet and the film's middle by the potentials at their atoms. The insulator's edges are medians over 6 cells of the glass alone, which PET-MAD quenched and r²SCAN relaxed. They are from PBE0 with 1/ε∞ of exact exchange, in one snapshot of PET-MAD's zero-point and 300 K vibrations. The sheet is cut from the 2H crystal, as r²SCAN+rVV10 relaxes that. Its edges are the free sheet's in HSE06, each moved as spin–orbit coupling moves r²SCAN's. The code is our DFT code, but for the crystal, the spin–orbit shifts and the glass's ε∞, which are VASP's.", "check_against_measurements": {"summary": "This method failed its check, against 20 barriers for holes by photoemission on MoS₂ and WS₂ of one or more layers. A change of insulator was 1.31 eV off (root mean square), where 0.5 was allowed and predicting no change gives 1.28. The values were 1.0 eV off, and the worst, one each of TiO₂ and ZnO, 2.5 eV. Three changes of channel on silica were 0.95 eV off, against 0.57. Six conduction edges by internal photoemission were from 0.4 eV too low to 1.4 eV too high. These figures are from before hydrogen was tethered to the anions in the melt. The channel's gap, which the barrier for electrons subtracts, is unchecked, as are the density, the permittivity and the bonds.", "properties": {}}, "caveats": ["The barriers rest on the dipoles of the film's faces, which the potential and the assumed amount of hydrogen set, and the standard errors leave that out. The potential feels no long-range field, and nothing keeps a film unpolarised. So a stack's barriers are for the film's middle, between faces whose own can differ by 2 eV. An insulator that is grown on a sheet may meet it quite differently, and its screening of the sheet's gap isn't included.", "A stack has a gap if r²SCAN gives it over 0.3 eV at its one k-point. The others are averaged in, and the mean is unsound if they are the majority.", "By our own rule, a cell is partly crystallised if its cations' strongest Bragg peak is over half a perfect crystal's. Glassy ones have 0.15 to 0.4 of it, and some lie between.", "The hybrid's gaps of these glasses can miss those of real films by about 2 eV either way. Silica's is 9.9 eV against a measured 8.9 (Afanas'ev and Stesmans, 2000).", "The quick quench leaves defects in some films, such as molecules of water, or silicon with under four anions."], "this_stack": {"electron_barrier_ev": 1.387, "hole_barrier_ev": 4.063, "r2scan_gap_at_one_k_point_ev": 1.992}, "mean_of_all_stacks": {"electron_barrier_ev": 1.674, "hole_barrier_ev": 3.777, "percent_with_a_gap": 100.0}, "partly_crystallised": false, "strongest_bragg_peak_of_the_cations": 0.281, "closest_pair_across_without_hydrogen": {"atoms": "Se–O", "angstrom": 2.95}, "hydrogens_on_no_anion": 0, "quench_ps": 14.4, "structure_from_learned_potential": {"lattice_angstrom": [[11.46, 0.0, 0.0], [-5.73, 9.924, 0.0], [0.0, 0.0, 25.56]], "sites_fractional": [["Mo", 0.175, 0.6745, 0.0723], ["Se", 0.8407, 0.3402, 0.0079], ["Se", 0.843, 0.3417, 0.1378], ["Mo", 0.3414, 0.0076, 0.0721], ["Se", 0.0074, 0.6735, 0.0078], ["Se", 0.0084, 0.6743, 0.137], ["Mo", 0.1729, 0.1729, 0.0712], ["Se", 0.8404, 0.8415, 0.0081], ["Se", 0.8411, 0.8396, 0.1379], ["Mo", 0.342, 0.5117, 0.0706], ["Se", 0.0056, 0.173, 0.0075], ["Se", 0.0103, 0.176, 0.1376], ["Mo", 0.5077, 0.8405, 0.0733], ["Se", 0.1736, 0.5083, 0.0065], ["Se", 0.1759, 0.5087, 0.1366], ["Mo", 0.5096, 0.3413, 0.071], ["Se", 0.174, 0.0061, 0.007], ["Se", 0.1734, 0.0068, 0.1357], ["Mo", 0.6745, 0.6747, 0.0727], ["Se", 0.3412, 0.3412, 0.0065], ["Se", 0.3417, 0.345, 0.1326], ["Mo", 0.8419, 0.0071, 0.0738], ["Se", 0.5103, 0.6774, 0.0069], ["Se", 0.5067, 0.6735, 0.1371], ["Mo", 0.6753, 0.175, 0.0733], ["Se", 0.3425, 0.8411, 0.0078], ["Se", 0.3403, 0.8416, 0.1374], ["Mo", 0.8416, 0.5074, 0.0728], ["Se", 0.5093, 0.1735, 0.0071], ["Se", 0.5074, 0.1752, 0.137], ["Mo", 0.0064, 0.8397, 0.0722], ["Se", 0.6763, 0.5091, 0.0074], ["Se", 0.6739, 0.5062, 0.1368], ["Mo", 0.0087, 0.3416, 0.0724], ["Se", 0.6751, 0.0074, 0.0101], ["Se", 0.6746, 0.0081, 0.1383], ["O", 0.729, 0.1231, 0.668], ["Al", 0.4816, 0.7134, 0.6772], ["O", 0.0176, 0.8758, 0.601], ["O", 0.0952, 0.5185, 0.4675], ["O", 0.5248, 0.6288, 0.4922], ["O", 0.7064, 0.0607, 0.7779], ["Al", 0.9536, 0.3562, 0.4794], ["O", 0.4028, 0.0079, 0.4833], ["O", 0.9009, 0.7989, 0.3763], ["O", 0.7647, 0.0882, 0.5146], ["O", 0.8878, 0.8684, 0.6932], ["Al", 0.9581, 0.9756, 0.6414], ["O", 0.6788, 0.0498, 0.8929], ["O", 0.244, 0.0074, 0.7983], ["O", 0.1616, 0.4597, 0.3638], ["Al", 0.2642, 0.5565, 0.7663], ["O", 0.0264, 0.0698, 0.5512], ["Al", 0.9446, 0.1366, 0.3409], ["O", 0.4218, 0.2287, 0.4167], ["O", 0.29, 0.3754, 0.4425], ["O", 0.5975, 0.3842, 0.693], ["Al", 0.5755, 0.0437, 0.5126], ["Al", 0.7483, 0.9734, 0.4646], ["Al", 0.9097, 0.1403, 0.5564], ["O", 0.2578, 0.9809, 0.4071], ["O", 0.2934, 0.1822, 0.3273], ["O", 0.1148, 0.1293, 0.6465], ["O", 0.3998, 0.2495, 0.6165], ["O", 0.827, 0.9989, 0.6095], ["Al", 0.6507, 0.5971, 0.5114], ["Al", 0.1995, 0.8318, 0.3679], ["O", 0.556, 0.5225, 0.5782], ["Al", 0.404, 0.7825, 0.5892], ["O", 0.7432, 0.5597, 0.3506], ["O", 0.5707, 0.9006, 0.4713], ["Al", 0.1966, 0.2009, 0.2748], ["O", 0.3034, 0.8724, 0.7297], ["Al", 0.8849, 0.2857, 0.6629], ["O", 0.5213, 0.3858, 0.2901], ["O", 0.1397, 0.5903, 0.7541], ["Al", 0.0449, 0.5124, 0.3935], ["O", 0.0717, 0.234, 0.2981], ["O", 0.0458, 0.8592, 0.4904], ["O", 0.7953, 0.5929, 0.7218], ["Al", 0.6744, 0.6334, 0.3911], ["Al", 0.4495, 0.749, 0.3546], ["O", 0.5978, 0.6441, 0.6755], ["O", 0.1197, 0.482, 0.5749], ["Al", 0.1406, 0.7305, 0.7348], ["Al", 0.2357, 0.1489, 0.7823], ["Al", 0.096, 0.7731, 0.6101], ["Al", 0.7471, 0.1938, 0.3902], ["O", 0.5891, 0.4168, 0.4897], ["O", 0.8586, 0.968, 0.3134], ["O", 0.457, 0.0785, 0.2748], ["O", 0.5795, 0.1968, 0.549], ["O", 0.2863, 0.3929, 0.2638], ["Al", 0.1726, 0.255, 0.4883], ["O", 0.0763, 0.0192, 0.2643], ["Al", 0.3849, 0.001, 0.7789], ["Al", 0.8859, 0.3794, 0.2897], ["Al", 0.4562, 0.7259, 0.4766], ["O", 0.5677, 0.7787, 0.6058], ["Al", 0.4875, 0.9873, 0.3181], ["O", 0.3161, 0.2688, 0.8294], ["O", 0.513, 0.1356, 0.7415], ["O", 0.2548, 0.404, 0.7477], ["Al", 0.1901, 0.1381, 0.584], ["Al", 0.6718, 0.3213, 0.5024], ["O", 0.3164, 0.2184, 0.7202], ["O", 0.4403, 0.0821, 0.6489], ["O", 0.4285, 0.6836, 0.7426], ["Al", 0.3298, 0.5052, 0.3921], ["Al", 0.4569, 0.3832, 0.4421], ["Al", 0.4296, 0.1279, 0.5839], ["O", 0.3282, 0.6409, 0.6392], ["O", 0.4009, 0.5921, 0.3247], ["O", 0.0381, 0.4331, 0.2569], ["O", 0.8405, 0.22, 0.3285], ["O", 0.9465, 0.5091, 0.3382], ["O", 0.3169, 0.19, 0.2303], ["O", 0.6441, 0.1946, 0.4546], ["Al", 0.6181, 0.5384, 0.7204], ["O", 0.8711, 0.659, 0.2722], ["O", 0.0487, 0.7268, 0.6769], ["O", 0.5318, 0.9606, 0.5759], ["O", 0.0778, 0.686, 0.399], ["Al", 0.4299, 0.2098, 0.2839], ["O", 0.5165, 0.8868, 0.6736], ["Al", 0.6784, 0.149, 0.7325], ["Al", 0.3645, 0.4173, 0.8009], ["O", 0.3483, 0.8356, 0.3457], ["Al", 0.7763, 0.4392, 0.6952], ["O", 0.3359, 0.7131, 0.5263], ["Al", 0.9329, 0.7579, 0.7152], ["O", 0.2667, 0.2975, 0.5477], ["O", 0.0435, 0.6427, 0.5626], ["O", 0.8544, 0.9095, 0.4785], ["Al", 0.9394, 0.8854, 0.539], ["Al", 0.6358, 0.9702, 0.833], ["O", 0.2655, 0.0476, 0.5544], ["Al", 0.397, 0.3918, 0.5939], ["O", 0.0866, 0.1372, 0.752], ["Al", 0.2338, 0.1276, 0.3927], ["O", 0.6239, 0.8144, 0.8314], ["O", 0.1922, 0.1221, 0.4631], ["O", 0.7461, 0.3803, 0.2648], ["O", 0.0632, 0.3443, 0.6756], ["Al", 0.513, 0.6757, 0.8006], ["O", 0.5386, 0.5352, 0.7793], ["O", 0.3504, 0.5558, 0.827], ["Al", 0.998, 0.9315, 0.327], ["O", 0.0597, 0.0754, 0.3729], ["O", 0.5665, 0.0979, 0.3711], ["O", 0.775, 0.7306, 0.5581], ["O", 0.0402, 0.7857, 0.7705], ["Al", 0.6584, 0.9748, 0.6262], ["O", 0.8678, 0.4412, 0.64], ["Al", 0.9345, 0.662, 0.3418], ["Al", 0.1852, 0.2703, 0.6967], ["O", 0.6334, 0.7647, 0.3812], ["Al", 0.453, 0.4967, 0.2854], ["Al", 0.7151, 0.9148, 0.3487], ["O", 0.0892, 0.836, 0.3213], ["O", 0.2972, 0.3996, 0.6441], ["Al", 0.1509, 0.4121, 0.2933], ["O", 0.8936, 0.3403, 0.4168], ["O", 0.8467, 0.3969, 0.5192], ["Al", 0.4513, 0.2181, 0.6885], ["Al", 0.704, 0.5011, 0.2839], ["Al", 0.3831, 0.9198, 0.6693], ["Al", 0.2289, 0.9928, 0.4848], ["O", 0.9025, 0.2679, 0.5931], ["Al", 0.9413, 0.4457, 0.5799], ["O", 0.3742, 0.6691, 0.4163], ["Al", 0.1929, 0.4699, 0.634], ["Al", 0.9107, 0.8098, 0.4438], ["O", 0.6153, 0.6056, 0.2577], ["O", 0.5734, 0.8944, 0.3158], ["Al", 0.4686, 0.1051, 0.4245], ["O", 0.7829, 0.0493, 0.3998], ["O", 0.8066, 0.321, 0.725], ["O", 0.4991, 0.503, 0.3929], ["O", 0.7599, 0.6531, 0.4538], ["O", 0.458, 0.9491, 0.8287], ["Al", 0.1592, 0.6081, 0.5259], ["O", 0.019, 0.2538, 0.499], ["Al", 0.6474, 0.6824, 0.607], ["O", 0.276, 0.8304, 0.6153], ["H", 0.6623, 0.6981, 0.2466], ["H", 0.3523, 0.2564, 0.2026], ["H", 0.1242, 0.9774, 0.2498], ["H", 0.9297, 0.6649, 0.2441], ["H", 0.7228, 0.019, 0.9165], ["H", 0.008, 0.1287, 0.769], ["H", 0.4276, 0.9485, 0.864], ["H", 0.1087, 0.8769, 0.786]]}, "structure_after_r2scan": {"lattice_angstrom": [[11.46, 0.0, 0.0], [-5.73, 9.924, 0.0], [0.0, 0.0, 25.56]], "sites_fractional": [["Mo", 0.2364, 0.6994, 0.0703], ["Se", 0.9031, 0.3651, 0.0057], ["Se", 0.9031, 0.3663, 0.1362], ["Mo", 0.4036, 0.0327, 0.0696], ["Se", 0.0695, 0.6979, 0.0049], ["Se", 0.0696, 0.699, 0.1354], ["Mo", 0.2361, 0.1984, 0.0699], ["Se", 0.9023, 0.8667, 0.0054], ["Se", 0.9029, 0.8637, 0.1357], ["Mo", 0.4031, 0.5351, 0.0694], ["Se", 0.0691, 0.199, 0.0059], ["Se", 0.0722, 0.2001, 0.1364], ["Mo", 0.5699, 0.8662, 0.0705], ["Se", 0.2347, 0.5322, 0.0051], ["Se", 0.2371, 0.5338, 0.1356], ["Mo", 0.5712, 0.3657, 0.0695], ["Se", 0.2359, 0.0319, 0.0045], ["Se", 0.2348, 0.0288, 0.1337], ["Mo", 0.7358, 0.6991, 0.0701], ["Se", 0.4032, 0.3664, 0.0047], ["Se", 0.4057, 0.3697, 0.1325], ["Mo", 0.9049, 0.0328, 0.0718], ["Se", 0.5703, 0.701, 0.0047], ["Se", 0.5693, 0.7, 0.135], ["Mo", 0.7364, 0.2002, 0.0711], ["Se", 0.4038, 0.8657, 0.0049], ["Se", 0.4031, 0.8668, 0.1353], ["Mo", 0.9033, 0.5321, 0.0704], ["Se", 0.5713, 0.1991, 0.0047], ["Se", 0.5684, 0.1992, 0.1356], ["Mo", 0.0684, 0.864, 0.0695], ["Se", 0.7376, 0.5332, 0.005], ["Se", 0.7363, 0.532, 0.1351], ["Mo", 0.0698, 0.3659, 0.0711], ["Se", 0.7395, 0.0337, 0.0076], ["Se", 0.7365, 0.0329, 0.1363], ["O", 0.7143, 0.1161, 0.669], ["Al", 0.4679, 0.7072, 0.6775], ["O", 0.0035, 0.8701, 0.6018], ["O", 0.081, 0.5128, 0.468], ["O", 0.5114, 0.6254, 0.4936], ["O", 0.6883, 0.0529, 0.7793], ["Al", 0.9402, 0.3502, 0.4798], ["O", 0.3883, 0.0016, 0.4837], ["O", 0.889, 0.794, 0.3767], ["O", 0.7508, 0.0813, 0.5151], ["O", 0.8735, 0.8629, 0.6944], ["Al", 0.9427, 0.9695, 0.6424], ["O", 0.641, 0.0435, 0.8933], ["O", 0.2278, 0.001, 0.7991], ["O", 0.149, 0.4542, 0.3639], ["Al", 0.2518, 0.5516, 0.7667], ["O", 0.011, 0.0633, 0.5518], ["Al", 0.9317, 0.1309, 0.3407], ["O", 0.409, 0.2226, 0.4164], ["O", 0.2754, 0.3683, 0.4424], ["O", 0.5832, 0.3772, 0.694], ["Al", 0.562, 0.0381, 0.513], ["Al", 0.7341, 0.9666, 0.465], ["Al", 0.8955, 0.1341, 0.5569], ["O", 0.2448, 0.9755, 0.4069], ["O", 0.2792, 0.1788, 0.3275], ["O", 0.0998, 0.1234, 0.6471], ["O", 0.3861, 0.2435, 0.6174], ["O", 0.812, 0.9924, 0.6103], ["Al", 0.6363, 0.5911, 0.5116], ["Al", 0.1863, 0.826, 0.3679], ["O", 0.5419, 0.5154, 0.5785], ["Al", 0.3899, 0.7768, 0.5898], ["O", 0.7296, 0.5547, 0.3507], ["O", 0.5563, 0.8952, 0.4714], ["Al", 0.1834, 0.1969, 0.274], ["O", 0.2874, 0.8667, 0.7298], ["Al", 0.8701, 0.2788, 0.6638], ["O", 0.5084, 0.3818, 0.291], ["O", 0.1272, 0.5852, 0.7548], ["Al", 0.0315, 0.5062, 0.3938], ["O", 0.058, 0.2287, 0.2979], ["O", 0.0317, 0.8529, 0.4908], ["O", 0.781, 0.5864, 0.7222], ["Al", 0.6599, 0.6268, 0.3915], ["Al", 0.436, 0.7436, 0.3548], ["O", 0.5831, 0.6366, 0.6757], ["O", 0.1052, 0.4759, 0.5753], ["Al", 0.1257, 0.7241, 0.7353], ["Al", 0.2202, 0.1425, 0.7829], ["Al", 0.0817, 0.7674, 0.6108], ["Al", 0.7341, 0.1875, 0.3903], ["O", 0.5748, 0.4105, 0.4901], ["O", 0.8458, 0.9625, 0.3135], ["O", 0.4417, 0.0737, 0.276], ["O", 0.5652, 0.1909, 0.5495], ["O", 0.273, 0.3892, 0.2638], ["Al", 0.1589, 0.2482, 0.4885], ["O", 0.0646, 0.0145, 0.2644], ["Al", 0.3681, 0.9938, 0.7796], ["Al", 0.8717, 0.3739, 0.2898], ["Al", 0.4418, 0.7207, 0.477], ["O", 0.5534, 0.772, 0.6064], ["Al", 0.4744, 0.9816, 0.318], ["O", 0.2999, 0.2629, 0.8298], ["O", 0.4971, 0.1284, 0.7424], ["O", 0.2436, 0.3999, 0.7478], ["Al", 0.1745, 0.1312, 0.5846], ["Al", 0.6576, 0.315, 0.5029], ["O", 0.3015, 0.2115, 0.7207], ["O", 0.4268, 0.0762, 0.6494], ["O", 0.4165, 0.6796, 0.7431], ["Al", 0.3171, 0.4993, 0.3921], ["Al", 0.4424, 0.3755, 0.4423], ["Al", 0.4151, 0.1215, 0.5845], ["O", 0.3139, 0.6345, 0.6397], ["O", 0.3904, 0.5872, 0.3254], ["O", 0.0245, 0.4291, 0.2576], ["O", 0.8271, 0.214, 0.3286], ["O", 0.931, 0.5019, 0.3391], ["O", 0.3061, 0.1905, 0.2302], ["O", 0.6301, 0.1879, 0.4554], ["Al", 0.6039, 0.5319, 0.721], ["O", 0.8583, 0.6548, 0.2727], ["O", 0.0337, 0.7207, 0.6775], ["O", 0.5179, 0.9545, 0.5762], ["O", 0.065, 0.6798, 0.3991], ["Al", 0.4161, 0.2061, 0.2844], ["O", 0.5014, 0.8802, 0.6738], ["Al", 0.6629, 0.1419, 0.7335], ["Al", 0.3512, 0.4123, 0.8018], ["O", 0.335, 0.8294, 0.3459], ["Al", 0.7621, 0.4325, 0.6962], ["O", 0.3214, 0.7074, 0.5269], ["Al", 0.9181, 0.7521, 0.7163], ["O", 0.2524, 0.2905, 0.5481], ["O", 0.029, 0.6367, 0.5634], ["O", 0.8399, 0.9025, 0.479], ["Al", 0.925, 0.879, 0.5396], ["Al", 0.6148, 0.9622, 0.8343], ["O", 0.251, 0.0418, 0.5551], ["Al", 0.3829, 0.3849, 0.5944], ["O", 0.0723, 0.1334, 0.7526], ["Al", 0.2208, 0.1224, 0.3928], ["O", 0.6099, 0.8094, 0.833], ["O", 0.1797, 0.1162, 0.4634], ["O", 0.7328, 0.3756, 0.2647], ["O", 0.049, 0.3386, 0.6762], ["Al", 0.5001, 0.6711, 0.8015], ["O", 0.5257, 0.5301, 0.7801], ["O", 0.3373, 0.551, 0.827], ["Al", 0.9853, 0.9261, 0.3271], ["O", 0.0465, 0.0705, 0.3731], ["O", 0.5532, 0.0904, 0.3718], ["O", 0.761, 0.7239, 0.5586], ["O", 0.0249, 0.778, 0.7715], ["Al", 0.644, 0.9689, 0.6265], ["O", 0.8523, 0.4338, 0.6406], ["Al", 0.9211, 0.6562, 0.3421], ["Al", 0.1715, 0.2648, 0.6973], ["O", 0.6213, 0.7595, 0.3821], ["Al", 0.4401, 0.4924, 0.2847], ["Al", 0.7022, 0.9083, 0.3488], ["O", 0.076, 0.8304, 0.3215], ["O", 0.2826, 0.3928, 0.6444], ["Al", 0.137, 0.4067, 0.2931], ["O", 0.8805, 0.3333, 0.4172], ["O", 0.8326, 0.3899, 0.5198], ["Al", 0.4366, 0.2116, 0.689], ["Al", 0.6906, 0.4962, 0.2838], ["Al", 0.3689, 0.914, 0.67], ["Al", 0.2145, 0.9861, 0.4854], ["O", 0.8884, 0.2612, 0.5939], ["Al", 0.9266, 0.4386, 0.5805], ["O", 0.3609, 0.6632, 0.4165], ["Al", 0.1788, 0.4636, 0.6344], ["Al", 0.8967, 0.8031, 0.4442], ["O", 0.6028, 0.5997, 0.257], ["O", 0.5604, 0.8885, 0.3162], ["Al", 0.4546, 0.0982, 0.4247], ["O", 0.7698, 0.0431, 0.4001], ["O", 0.7915, 0.3138, 0.7259], ["O", 0.4859, 0.4975, 0.3944], ["O", 0.7454, 0.6466, 0.454], ["O", 0.4355, 0.9341, 0.8284], ["Al", 0.1446, 0.6027, 0.5264], ["O", 0.0061, 0.2483, 0.4995], ["Al", 0.6324, 0.6754, 0.607], ["O", 0.2616, 0.8246, 0.616], ["H", 0.6502, 0.6925, 0.2464], ["H", 0.3448, 0.2606, 0.2038], ["H", 0.1106, 0.972, 0.2488], ["H", 0.918, 0.6638, 0.2446], ["H", 0.7066, 0.0489, 0.9178], ["H", 0.9931, 0.1234, 0.7697], ["H", 0.4091, 0.9376, 0.864], ["H", 0.092, 0.8683, 0.7876]]}, "definitions": "The barrier for holes is the channel's valence edge less the insulator's, and that for electrons is the insulator's conduction edge less the channel's. By our own rule, the glass's valence edge passes over one filled level for every 20 anions, which in oxides usually puts it 0.2 to 0.7 eV under the highest, and with nitrogen can put it further. Its conduction edge passes over up to as many empty levels that are spread over fewer than ten atoms.", "run_times": ["r²SCAN and HSE06 on the channel in our DFT code, 2 runs (3 to 12 atoms): 10 to 58 s each on 16 vCPUs (AMD EPYC).", "melt, quench and vibrations of the glass with PET-MAD, 6 runs (125 atoms): 1,840 to 2,189 s each on 4 vCPUs (Intel Xeon).", "r²SCAN relaxation of the glass in our DFT code, 6 runs (125 atoms): 111 to 282 s each on 16 vCPUs (AMD EPYC, Intel Xeon).", "levels of the glass in our DFT code, once with HSE06 and twice with dielectric-dependent PBE0, 6 runs (125 atoms): 141 to 354 s each on 16 vCPUs (AMD EPYC, Intel Xeon).", "melt and quench of the film with PET-MAD, 16 runs (157 atoms): 1,715 to 5,771 s each on 4 vCPUs (AMD EPYC).", "relaxation of the sheet on the film with PET-MAD and D3, 16 runs (193 atoms): 701 to 1,358 s each on 4 vCPUs (AMD EPYC).", "r²SCAN+rVV10 relaxation of the stack in our DFT code, 16 runs (193 atoms): 76 to 397 s each on 16 vCPUs (AMD EPYC, Intel Xeon)."]}